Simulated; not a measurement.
{"formula": "SrAg2V4O12", "space_group": "P4/nbm", "property": "Seebeck coefficient against doping and temperature", "of": {"carriers": "holes"}, "method": {"name": "Boltzmann equation at a constant relaxation time, on r²SCAN's bands with spin–orbit coupling", "program": "The DFT code and BoltzTraP2 26.3.1", "known_error": "In our only tests with gaps over 1 eV in r²SCAN, on three oxides and TiCoSb, whose gaps reach 2.2 eV, it fell short of all 14 measured coefficients, typically by a third. Our checks add no k-points between the lines that a note describes, so a value can occasionally be off by several times what they show, above all where many bands cross near an edge, as in a supercell."}, "notes": ["Each mass is that of one parabolic band with as many holes and the same conductivity or Seebeck coefficient.", "The values without an axis are for grains of all orientations side by side.", "While one sign of carrier conducts, the coefficient depends on how the relaxation time changes with energy, and not on its length. The second set of values has scattering in proportion to the density of states, which in doped crystals missed measurements by more, nearly always falling short, and sometimes had the wrong sign.", "Doping only moves the Fermi level in the static crystal's bands, which is crude at 10²¹ per cm³. Phonon drag and polarons are left out, and whether the crystal can be so doped or so heated isn't calculated.", "The remaining notes are on the crystal's structure and ground state.", "r²SCAN puts Cu's and Ag's filled d levels too high, so such a compound's gap is typically 0.8 to 1.5 eV too narrow, and can close."], "caution": "Some of these results are doubtful; see the notes after them.", "structure": {"origin_choice": 2, "cell": {"a": 10.543, "c": 4.976}, "sites": [["Ag", "4e", 0, 0, 0], ["Sr", "2a", 0.25, 0.25, 0], ["V", "8l", 0.5332, 0.25, 0.5], ["O", "8m", 0.1336, 0.8664, 0.3458], ["O", "16n", 0.0529, 0.1796, 0.2652]], "relaxed_in": "r²SCAN", "starting_structure": "a calculated one from the Materials Project"}, "values": {"net_doping_per_cm3": [1e+18, 1e+19, 1e+20, 1e+21], "seebeck_coefficient_microvolt_per_K": {"300 K": [729, 531, 335, 148], "600 K": [789, 590, 392, 193], "900 K": [811, 612, 414, 213]}, "seebeck_coefficient_with_scattering_by_density_of_states_microvolt_per_K": {"300 K": [647, 449, 253, 78], "600 K": [745, 546, 349, 156], "900 K": [789, 591, 392, 196]}, "seebeck_coefficient_by_axis_microvolt_per_K": {"a": {"300 K": [735, 536, 340, 156], "600 K": [794, 596, 397, 198], "900 K": [null, null, null, null]}, "c": {"300 K": [720, 522, 325, 135], "600 K": [779, 581, 382, 182], "900 K": [807, 608, 410, 210]}}, "conductivity_over_relaxation_time_1e18_per_ohm_m_s": {"300 K": [0.0027, 0.027, 0.26, 2.0], "600 K": [0.0014, 0.014, 0.13, 1.2], "900 K": [0.00093, 0.0092, 0.092, 0.84]}, "conductivity_over_relaxation_time_by_axis_1e18_per_ohm_m_s": {"a": {"300 K": [0.0025, 0.025, 0.24, 1.9], "600 K": [0.0013, 0.013, 0.13, 1.2], "900 K": [null, null, null, null]}, "c": {"300 K": [0.0031, 0.03, 0.29, 2.3], "600 K": [0.0014, 0.014, 0.14, 1.2], "900 K": [0.00094, 0.0094, 0.093, 0.84]}}, "fermi_level_below_the_valence_band_top_eV": {"300 K": [-0.16, -0.1, -0.04, 0.02], "600 K": [-0.39, -0.27, -0.15, -0.03], "900 K": [-0.63, -0.45, -0.27, -0.09]}, "conductivity_mass_in_electron_masses": {"300 K": [11, 11, 11, 14], "600 K": [21, 21, 21, 24], "900 K": [30, 30, 31, 34]}, "seebeck_mass_in_electron_masses": {"300 K": [6.2, 6.2, 6.2, 6.0], "600 K": [4.9, 4.9, 4.9, 4.5], "900 K": [3.9, 3.9, 3.9, 3.6]}, "highest_power_factor_over_relaxation_time_1e10_W_per_m_K2_s": {"300 K": 4.8, "600 K": 4.5, "900 K": 3.8}, "doping_at_that_power_factor_per_cm3": {"300 K": 6e+20, "600 K": 9e+20, "900 K": 1e+21}, "seebeck_coefficient_at_that_power_factor_microvolt_per_K": {"300 K": 184, "600 K": 199, "900 K": 213}, "gap_of_these_bands_eV": 2.15}, "ground_state": {"method": "r²SCAN", "program": "dft", "energy_above_hull_meV_per_atom": 0, "magnetic_order": "none"}, "notes_on_the_results": {"notes": ["The holes are so heavy that they may hop rather than move in bands, which the calculation assumes.", "The bands have a gap of 2.15 eV, against a gap of 2.18 eV without spin–orbit coupling.", "Within 0.3 eV of their top, the valence bands have maxima at Z (one valley), at Γ (one valley, 0.02 eV lower), at Γ (one valley, 0.06 eV lower), at Γ (one valley, 0.07 eV lower) and further off at other points. Valleys with a barrier of under 15 meV between them count as one. Where two bands cross, the interpolation can make the crossing look like a valley.", "The sums count the calculated bands' states within 1.2 eV of the band edges, with BoltzTraP2's limit on the Fermi function's argument (fd._FD_XMAX) set to 60. For the second set, our script finds the mean squared velocity at each energy in bins of 0.005 meV, on up to eight randomly shifted k-meshes.", "BoltzTraP2 interpolated the bands from 65 k-points that symmetry leaves distinct, and misses further points near the edges by about 1 meV. The crystal's lattice planes lie up to 10.5 Å apart, so each k-point near a band edge was put on a line of 12 across the zone, at right angles to those planes. As a check, the sums were repeated with lines of half as many, with other random shifts. That changes the given tables of Seebeck coefficients and conductivities by 5% or less, with a coefficient's size taken as at least 86 μV/K and at most 500. Any that it changes by over 5%, or doesn't give, is null, as is an axis's coefficient wherever its conductivity is. So is any mass or power factor that rests on one, or itself changes by over 10%, or whose best doping isn't settled.", "The highest power factor is sought among the dopings of 10¹⁷ to 10²¹ per cm³ that give the coefficient the carriers' own sign, and leave the Fermi level within 0.5 eV of the gap. At 900 K it is still rising at one of those limits."]}, "run_times": {"this_property": ["r²SCAN+SOC single point with band energies, 2 runs (38 atoms, 24 k-points): 45 s (bands at 15 k-points) and 73 s (bands at 24 k-points) on 16 vCPUs (Intel Xeon).", "r²SCAN+SOC single point with band energies (38 atoms, 24 k-points, bands at 56 k-points): 4.7 min on 16 vCPUs (Intel Xeon).", "BoltzTraP2, band interpolation and Boltzmann transport, 2 runs (38 atoms, 29 bands): 13 s (65 irreducible k-points) and 13 s (35 irreducible k-points) on 4 vCPUs (Intel Xeon).", "BoltzTraP2, band interpolation and search for valleys (38 atoms, 29 bands, 15 irreducible k-points): 2 s on 4 vCPUs (AMD EPYC).", "Together these used 1.8 vCPU-hours."]}}